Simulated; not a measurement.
{"series": "Exchange of hydroxide, oxide or water for L, with a charge of 0, to give Ge(IV) with 1 × L, at a net charge of −1", "what_changes": "the ligand L", "about": "These values are gathered from the members' own records, and the series may have further members that aren't given here. A pair of members is compared in the methods that have both. The methods disagree on it if two put it in opposite orders, each by more than any stated margin, and it's otherwise too close to tell if one is within that margin. Signs are counted likewise. A percentage is null where the mean size is within the margin. Agreement between methods doesn't show that they're right.", "quantities": [{"quantity": "log₁₀ K of exchange, with 12 outer waters", "methods_and_checks": ["Single points in def2-TZVPD and SMD water, with any CCSD(T) in a local approximation (DLPNO) and near its basis limit, on B3LYP-D4's structures and vibrations of the lowest forms that a learned potential proposed, at 25 °C. Any CCSD(T) has ωB97M-V's outer waters. All methods share their arrangements, which scatter by about 6 kJ/mol a solute, so small differences between members may be chance. We found too few measured constants of this sort to check it. As a rough guide, this is the check of our binding constants. Against 553 binding constants that were measured, or follow from measured constants, ωB97M-V's values with 12 outer waters were 2.5 powers of ten off on average (50% of their mean size), with a mean error of +1.8."], "members": [{"member": "8-hydroxyquinolinate, as C₉H₇NO", "note": "[Ge(OH)₅]⁻ + C₉H₇NO ⇌ [Ge(C₉H₆NO)(OH)₄]⁻ + H₂O.", "ωB97M-V": 6.8, "PBE0-D3(BJ)": 6.8, "r²SCAN-D4": 7.5}, {"member": "L-lactate, as C₃H₆O₃", "note": "[Ge(OH)₅]⁻ + C₃H₆O₃ ⇌ [Ge(C₃H₄O₃)(OH)₃]⁻ + 2 H₂O.", "ωB97M-V": 8.8, "PBE0-D3(BJ)": 10.4, "r²SCAN-D4": 8.3, "CCSD(T)": 9.5}, {"member": "L-malate, as C₄H₆O₅", "note": "[Ge(OH)₅]⁻ + C₄H₆O₅ ⇌ [Ge(C₄H₄O₅)(OH)₃]⁻ + 2 H₂O.", "ωB97M-V": 7.5, "PBE0-D3(BJ)": 8.6, "r²SCAN-D4": 6.0, "CCSD(T)": 8.4}, {"member": "L-tartrate, as C₄H₆O₆", "note": "[Ge(OH)₅]⁻ + C₄H₆O₆ ⇌ [Ge(C₄H₄O₆)(OH)₃(H₂O)]⁻ + H₂O.", "ωB97M-V": 11.9, "PBE0-D3(BJ)": 12.0, "r²SCAN-D4": 12.1, "CCSD(T)": 10.7}, {"member": "acetate, as C₂H₄O₂", "note": "[Ge(OH)₅]⁻ + C₂H₄O₂ ⇌ [Ge(C₂H₃O₂)(OH)₄]⁻ + H₂O.", "ωB97M-V": 4.1, "PBE0-D3(BJ)": 3.8, "r²SCAN-D4": 3.3, "CCSD(T)": 4.8}, {"member": "acetohydroxamate, as C₂H₅NO₂", "note": "[Ge(OH)₅]⁻ + C₂H₅NO₂ ⇌ [Ge(C₂H₃NO₂)(OH)₃]⁻ + 2 H₂O.", "ωB97M-V": 5.3, "PBE0-D3(BJ)": 5.8, "r²SCAN-D4": 5.4, "CCSD(T)": 8.2}, {"member": "catecholate, as C₆H₆O₂", "note": "[Ge(OH)₅]⁻ + C₆H₆O₂ ⇌ [Ge(C₆H₄O₂)(OH)₃]⁻ + 2 H₂O.", "ωB97M-V": 6.0, "PBE0-D3(BJ)": 7.6, "r²SCAN-D4": 6.3, "CCSD(T)": 7.0}, {"member": "citrate, as C₆H₈O₇", "note": "[Ge(OH)₅]⁻ + C₆H₈O₇ ⇌ [Ge(C₆H₅O₇)(OH)₂(H₂O)]⁻ + 2 H₂O.", "ωB97M-V": 12.0, "PBE0-D3(BJ)": 13.3, "r²SCAN-D4": 11.3}, {"member": "ethylene glycol, as C₂H₆O₂", "note": "[Ge(OH)₅]⁻ + C₂H₆O₂ ⇌ [Ge(C₂H₄O₂)(OH)₃]⁻ + 2 H₂O.", "ωB97M-V": 3.6, "PBE0-D3(BJ)": 4.0, "r²SCAN-D4": 3.4, "CCSD(T)": 4.3}, {"member": "fluoride, as HF", "note": "[Ge(OH)₅]⁻ + HF ⇌ [GeF(OH)₄]⁻ + H₂O.", "ωB97M-V": 5.8, "PBE0-D3(BJ)": 5.1, "r²SCAN-D4": 4.1, "CCSD(T)": 5.4}, {"member": "glycinate, as C₂H₅NO₂", "note": "[Ge(OH)₅]⁻ + C₂H₅NO₂ ⇌ [Ge(C₂H₄NO₂)(OH)₄]⁻ + H₂O.", "ωB97M-V": 5.3, "PBE0-D3(BJ)": 4.1, "r²SCAN-D4": 4.6, "CCSD(T)": 3.5}, {"member": "glycolate, as C₂H₄O₃", "note": "[Ge(OH)₅]⁻ + C₂H₄O₃ ⇌ [Ge(C₂H₂O₃)(OH)₃]⁻ + 2 H₂O.", "ωB97M-V": 10.4, "PBE0-D3(BJ)": 10.8, "r²SCAN-D4": 9.5, "CCSD(T)": 11.1}, {"member": "malonate, as C₃H₄O₄", "note": "[Ge(OH)₅]⁻ + C₃H₄O₄ ⇌ [Ge(C₃H₂O₄)(OH)₃(H₂O)]⁻ + H₂O.", "ωB97M-V": 6.6, "PBE0-D3(BJ)": 5.5, "r²SCAN-D4": 5.9, "CCSD(T)": 4.6}, {"member": "maltolate, as C₆H₆O₃", "note": "[Ge(OH)₅]⁻ + C₆H₆O₃ ⇌ [Ge(C₆H₅O₃)(OH)₄]⁻ + H₂O.", "ωB97M-V": 8.9, "PBE0-D3(BJ)": 8.2, "r²SCAN-D4": 9.2, "CCSD(T)": 7.6}, {"member": "oxalate, as C₂H₂O₄", "note": "[Ge(OH)₅]⁻ + C₂H₂O₄ ⇌ [Ge(C₂O₄)(OH)₃(H₂O)]⁻ + H₂O.", "ωB97M-V": 11.4, "PBE0-D3(BJ)": 11.1, "r²SCAN-D4": 10.6, "CCSD(T)": 10.0}, {"member": "peroxide, as H₂O₂", "note": "[Ge(OH)₅]⁻ + H₂O₂ ⇌ [Ge(HO₂)(OH)₄]⁻ + H₂O.", "ωB97M-V": 1.8, "PBE0-D3(BJ)": 2.2, "r²SCAN-D4": 2.3, "CCSD(T)": 2.1}, {"member": "phenolate, as C₆H₆O", "note": "[Ge(OH)₅]⁻ + C₆H₆O ⇌ [Ge(C₆H₅O)(OH)₄]⁻ + H₂O.", "ωB97M-V": 1.0, "PBE0-D3(BJ)": 0.5, "r²SCAN-D4": 0.3, "CCSD(T)": 1.2}, {"member": "phosphate, as H₃PO₄", "note": "[Ge(OH)₅]⁻ + H₃PO₄ ⇌ [Ge(HPO₄)(OH)₃]⁻ + 2 H₂O.", "ωB97M-V": 4.0, "PBE0-D3(BJ)": 4.6, "r²SCAN-D4": 0.8, "CCSD(T)": 6.6}, {"member": "picolinate, as C₆H₅NO₂", "note": "[Ge(OH)₅]⁻ + C₆H₅NO₂ ⇌ [Ge(C₆H₄NO₂)(OH)₄]⁻ + H₂O.", "ωB97M-V": 7.0, "PBE0-D3(BJ)": 5.9, "r²SCAN-D4": 5.8, "CCSD(T)": 5.8}, {"member": "salicylate, as C₇H₆O₃", "note": "[Ge(OH)₅]⁻ + C₇H₆O₃ ⇌ [Ge(C₇H₄O₃)(OH)₃]⁻ + 2 H₂O.", "ωB97M-V": 7.6, "PBE0-D3(BJ)": 7.4, "r²SCAN-D4": 6.8, "CCSD(T)": 8.6}, {"member": "silicate, as H₄SiO₄", "note": "[Ge(OH)₅]⁻ + H₄SiO₄ ⇌ [Ge(H₃SiO₄)(OH)₄]⁻ + H₂O.", "ωB97M-V": 1.6, "PBE0-D3(BJ)": 1.1, "r²SCAN-D4": 0.1, "CCSD(T)": 1.5}], "agreement": {"margin": 0.5, "all methods": {"on_each_member's_sign": {"agree": 19, "disagree": 0, "too_close_to_tell": 2}, "on_each_pair's_order": {"agree": 159, "disagree": 25, "too_close_to_tell": 26}}, "PBE0-D3(BJ) against ωB97M-V": {"on_each_member's_sign": {"agree": 20, "disagree": 0, "too_close_to_tell": 1}, "on_each_pair's_order": {"agree": 180, "disagree": 3, "too_close_to_tell": 27}, "mean_difference": 0.0667, "mean_absolute_difference_as_percent_of_the_mean_size": 10.6, "mean_absolute_difference_in_changes_between_members_as_percent_of_their_mean_size": 26.1}, "r²SCAN-D4 against ωB97M-V": {"on_each_member's_sign": {"agree": 19, "disagree": 0, "too_close_to_tell": 2}, "on_each_pair's_order": {"agree": 181, "disagree": 3, "too_close_to_tell": 26}, "mean_difference": -0.657, "mean_absolute_difference_as_percent_of_the_mean_size": 13.1, "mean_absolute_difference_in_changes_between_members_as_percent_of_their_mean_size": 25.7}, "CCSD(T) against ωB97M-V": {"on_each_member's_sign": {"agree": 19, "disagree": 0}, "on_each_pair's_order": {"agree": 133, "disagree": 16, "too_close_to_tell": 22}, "mean_difference": 0.121, "mean_absolute_difference_as_percent_of_the_mean_size": 17.8, "mean_absolute_difference_in_changes_between_members_as_percent_of_their_mean_size": 42.0}}}, {"quantity": "log₁₀ K of exchange, with no outer waters", "methods_and_checks": ["Single points in def2-TZVPD and SMD water, with any CCSD(T) in a local approximation (DLPNO) and near its basis limit, on B3LYP-D4's structures and vibrations of the lowest forms that a learned potential proposed, at 25 °C. Each species' form was chosen by ωB97M-V, allowing for outer waters, and so needn't be its lowest without them, or in another method. We found too few measured constants of this sort to check it. As a rough guide, this is the check of our binding constants. Against 553 binding constants that were measured, or follow from measured constants, ωB97M-V's values with no outer waters were 9.3 powers of ten off on average (185% of their mean size), with a mean error of +9.3."], "members": [{"member": "8-hydroxyquinolinate, as C₉H₇NO", "note": "[Ge(OH)₅]⁻ + C₉H₇NO ⇌ [Ge(C₉H₆NO)(OH)₄]⁻ + H₂O.", "ωB97M-V": 2.7, "PBE0-D3(BJ)": 2.6, "r²SCAN-D4": 3.6, "LC-ωPBE-D3(BJ)": 2.9}, {"member": "L-lactate, as C₃H₆O₃", "note": "[Ge(OH)₅]⁻ + C₃H₆O₃ ⇌ [Ge(C₃H₄O₃)(OH)₃]⁻ + 2 H₂O.", "ωB97M-V": 11.6, "PBE0-D3(BJ)": 11.8, "r²SCAN-D4": 11.1, "LC-ωPBE-D3(BJ)": 12.3, "CCSD(T)": 12.3}, {"member": "L-malate, as C₄H₆O₅", "note": "[Ge(OH)₅]⁻ + C₄H₆O₅ ⇌ [Ge(C₄H₄O₅)(OH)₃]⁻ + 2 H₂O.", "ωB97M-V": 11.5, "PBE0-D3(BJ)": 12.9, "r²SCAN-D4": 11.8, "LC-ωPBE-D3(BJ)": 13.0, "CCSD(T)": 12.4}, {"member": "L-tartrate, as C₄H₆O₆", "note": "[Ge(OH)₅]⁻ + C₄H₆O₆ ⇌ [Ge(C₄H₄O₆)(OH)₃(H₂O)]⁻ + H₂O.", "ωB97M-V": 9.3, "PBE0-D3(BJ)": 9.0, "r²SCAN-D4": 9.6, "LC-ωPBE-D3(BJ)": 9.1, "CCSD(T)": 8.2}, {"member": "acetate, as C₂H₄O₂", "note": "[Ge(OH)₅]⁻ + C₂H₄O₂ ⇌ [Ge(C₂H₃O₂)(OH)₄]⁻ + H₂O.", "ωB97M-V": 4.7, "PBE0-D3(BJ)": 5.4, "r²SCAN-D4": 5.1, "LC-ωPBE-D3(BJ)": 5.0, "CCSD(T)": 5.5}, {"member": "acetohydroxamate, as C₂H₅NO₂", "note": "[Ge(OH)₅]⁻ + C₂H₅NO₂ ⇌ [Ge(C₂H₃NO₂)(OH)₃]⁻ + 2 H₂O.", "ωB97M-V": 6.4, "PBE0-D3(BJ)": 5.9, "r²SCAN-D4": 5.8, "LC-ωPBE-D3(BJ)": 5.6, "CCSD(T)": 9.2}, {"member": "catecholate, as C₆H₆O₂", "note": "[Ge(OH)₅]⁻ + C₆H₆O₂ ⇌ [Ge(C₆H₄O₂)(OH)₃]⁻ + 2 H₂O.", "ωB97M-V": 8.5, "PBE0-D3(BJ)": 9.0, "r²SCAN-D4": 8.7, "LC-ωPBE-D3(BJ)": 9.2, "CCSD(T)": 9.5}, {"member": "citrate, as C₆H₈O₇", "note": "[Ge(OH)₅]⁻ + C₆H₈O₇ ⇌ [Ge(C₆H₅O₇)(OH)₂(H₂O)]⁻ + 2 H₂O.", "ωB97M-V": 12.5, "PBE0-D3(BJ)": 13.2, "r²SCAN-D4": 13.0, "LC-ωPBE-D3(BJ)": 13.7}, {"member": "ethylene glycol, as C₂H₆O₂", "note": "[Ge(OH)₅]⁻ + C₂H₆O₂ ⇌ [Ge(C₂H₄O₂)(OH)₃]⁻ + 2 H₂O.", "ωB97M-V": 3.1, "PBE0-D3(BJ)": 3.2, "r²SCAN-D4": 3.0, "LC-ωPBE-D3(BJ)": 3.6, "CCSD(T)": 3.7}, {"member": "fluoride, as HF", "note": "[Ge(OH)₅]⁻ + HF ⇌ [GeF(OH)₄]⁻ + H₂O.", "ωB97M-V": 10.2, "PBE0-D3(BJ)": 10.1, "r²SCAN-D4": 10.5, "LC-ωPBE-D3(BJ)": 10.5, "CCSD(T)": 9.8}, {"member": "glycinate, as C₂H₅NO₂", "note": "[Ge(OH)₅]⁻ + C₂H₅NO₂ ⇌ [Ge(C₂H₄NO₂)(OH)₄]⁻ + H₂O.", "ωB97M-V": 4.2, "PBE0-D3(BJ)": 3.5, "r²SCAN-D4": 3.4, "LC-ωPBE-D3(BJ)": 3.9, "CCSD(T)": 2.5}, {"member": "glycolate, as C₂H₄O₃", "note": "[Ge(OH)₅]⁻ + C₂H₄O₃ ⇌ [Ge(C₂H₂O₃)(OH)₃]⁻ + 2 H₂O.", "ωB97M-V": 11.5, "PBE0-D3(BJ)": 11.8, "r²SCAN-D4": 11.1, "LC-ωPBE-D3(BJ)": 12.3, "CCSD(T)": 12.2}, {"member": "malonate, as C₃H₄O₄", "note": "[Ge(OH)₅]⁻ + C₃H₄O₄ ⇌ [Ge(C₃H₂O₄)(OH)₃(H₂O)]⁻ + H₂O.", "ωB97M-V": 5.8, "PBE0-D3(BJ)": 5.5, "r²SCAN-D4": 6.2, "LC-ωPBE-D3(BJ)": 5.5, "CCSD(T)": 3.9}, {"member": "maltolate, as C₆H₆O₃", "note": "[Ge(OH)₅]⁻ + C₆H₆O₃ ⇌ [Ge(C₆H₅O₃)(OH)₄]⁻ + H₂O.", "ωB97M-V": 2.7, "PBE0-D3(BJ)": 2.2, "r²SCAN-D4": 3.6, "LC-ωPBE-D3(BJ)": 1.9, "CCSD(T)": 1.4}, {"member": "oxalate, as C₂H₂O₄", "note": "[Ge(OH)₅]⁻ + C₂H₂O₄ ⇌ [Ge(C₂O₄)(OH)₃(H₂O)]⁻ + H₂O.", "ωB97M-V": 12.6, "PBE0-D3(BJ)": 12.0, "r²SCAN-D4": 12.5, "LC-ωPBE-D3(BJ)": 12.4, "CCSD(T)": 11.3}, {"member": "peroxide, as H₂O₂", "note": "[Ge(OH)₅]⁻ + H₂O₂ ⇌ [Ge(HO₂)(OH)₄]⁻ + H₂O.", "ωB97M-V": 1.8, "PBE0-D3(BJ)": 1.6, "r²SCAN-D4": 2.4, "LC-ωPBE-D3(BJ)": 1.5, "CCSD(T)": 2.1}, {"member": "phenolate, as C₆H₆O", "note": "[Ge(OH)₅]⁻ + C₆H₆O ⇌ [Ge(C₆H₅O)(OH)₄]⁻ + H₂O.", "ωB97M-V": 0.0, "PBE0-D3(BJ)": 0.0, "r²SCAN-D4": 0.2, "LC-ωPBE-D3(BJ)": 0.1, "CCSD(T)": 0.2}, {"member": "phosphate, as H₃PO₄", "note": "[Ge(OH)₅]⁻ + H₃PO₄ ⇌ [Ge(HPO₄)(OH)₃]⁻ + 2 H₂O.", "ωB97M-V": 10.8, "PBE0-D3(BJ)": 11.9, "r²SCAN-D4": 9.9, "LC-ωPBE-D3(BJ)": 12.3, "CCSD(T)": 13.4}, {"member": "picolinate, as C₆H₅NO₂", "note": "[Ge(OH)₅]⁻ + C₆H₅NO₂ ⇌ [Ge(C₆H₄NO₂)(OH)₄]⁻ + H₂O.", "ωB97M-V": 5.1, "PBE0-D3(BJ)": 4.2, "r²SCAN-D4": 4.5, "LC-ωPBE-D3(BJ)": 4.6, "CCSD(T)": 4.0}, {"member": "salicylate, as C₇H₆O₃", "note": "[Ge(OH)₅]⁻ + C₇H₆O₃ ⇌ [Ge(C₇H₄O₃)(OH)₃]⁻ + 2 H₂O.", "ωB97M-V": 6.8, "PBE0-D3(BJ)": 6.5, "r²SCAN-D4": 5.7, "LC-ωPBE-D3(BJ)": 7.5, "CCSD(T)": 7.7}, {"member": "silicate, as H₄SiO₄", "note": "[Ge(OH)₅]⁻ + H₄SiO₄ ⇌ [Ge(H₃SiO₄)(OH)₄]⁻ + H₂O.", "ωB97M-V": 3.0, "PBE0-D3(BJ)": 2.9, "r²SCAN-D4": 3.0, "LC-ωPBE-D3(BJ)": 2.9, "CCSD(T)": 2.8}], "agreement": {"margin": 0.5, "all methods": {"on_each_member's_sign": {"agree": 20, "disagree": 0, "too_close_to_tell": 1}, "on_each_pair's_order": {"agree": 169, "disagree": 17, "too_close_to_tell": 24}}, "PBE0-D3(BJ) against ωB97M-V": {"on_each_member's_sign": {"agree": 20, "disagree": 0, "too_close_to_tell": 1}, "on_each_pair's_order": {"agree": 185, "disagree": 1, "too_close_to_tell": 24}, "mean_difference": 0.019, "mean_absolute_difference_as_percent_of_the_mean_size": 6.6, "mean_absolute_difference_in_changes_between_members_as_percent_of_their_mean_size": 14.4}, "r²SCAN-D4 against ωB97M-V": {"on_each_member's_sign": {"agree": 20, "disagree": 0, "too_close_to_tell": 1}, "on_each_pair's_order": {"agree": 189, "disagree": 1, "too_close_to_tell": 20}, "mean_difference": -0.00476, "mean_absolute_difference_as_percent_of_the_mean_size": 7.0, "mean_absolute_difference_in_changes_between_members_as_percent_of_their_mean_size": 14.4}, "LC-ωPBE-D3(BJ) against ωB97M-V": {"on_each_member's_sign": {"agree": 20, "disagree": 0, "too_close_to_tell": 1}, "on_each_pair's_order": {"agree": 186, "disagree": 1, "too_close_to_tell": 23}, "mean_difference": 0.238, "mean_absolute_difference_as_percent_of_the_mean_size": 8.3, "mean_absolute_difference_in_changes_between_members_as_percent_of_their_mean_size": 16.9}, "CCSD(T) against ωB97M-V": {"on_each_member's_sign": {"agree": 18, "disagree": 0, "too_close_to_tell": 1}, "on_each_pair's_order": {"agree": 142, "disagree": 12, "too_close_to_tell": 17}, "mean_difference": 0.132, "mean_absolute_difference_as_percent_of_the_mean_size": 15.8, "mean_absolute_difference_in_changes_between_members_as_percent_of_their_mean_size": 33.2}}}, {"quantity": "the product's shortest bond from the centre to that ligand, in Å", "methods_and_checks": ["B3LYP-D4 in C-PCM water, with no outer waters. Each species' form was chosen by ωB97M-V, allowing for outer waters, and so needn't be its lowest without them, or in another method."], "members": [{"member": "8-hydroxyquinolinate, as C₉H₇NO", "note": "In [Ge(C₉H₆NO)(OH)₄]⁻.", "B3LYP-D4": 1.998}, {"member": "L-lactate, as C₃H₆O₃", "note": "In [Ge(C₃H₄O₃)(OH)₃]⁻.", "B3LYP-D4": 1.821}, {"member": "L-malate, as C₄H₆O₅", "note": "In [Ge(C₄H₄O₅)(OH)₃]⁻.", "B3LYP-D4": 1.84}, {"member": "L-tartrate, as C₄H₆O₆", "note": "In [Ge(C₄H₄O₆)(OH)₃(H₂O)]⁻.", "B3LYP-D4": 1.865}, {"member": "acetate, as C₂H₄O₂", "note": "In [Ge(C₂H₃O₂)(OH)₄]⁻.", "B3LYP-D4": 2.149}, {"member": "acetohydroxamate, as C₂H₅NO₂", "note": "In [Ge(C₂H₃NO₂)(OH)₃]⁻.", "B3LYP-D4": 1.856}, {"member": "catecholate, as C₆H₆O₂", "note": "In [Ge(C₆H₄O₂)(OH)₃]⁻.", "B3LYP-D4": 1.87}, {"member": "citrate, as C₆H₈O₇", "note": "In [Ge(C₆H₅O₇)(OH)₂(H₂O)]⁻.", "B3LYP-D4": 1.88}, {"member": "ethylene glycol, as C₂H₆O₂", "note": "In [Ge(C₂H₄O₂)(OH)₃]⁻.", "B3LYP-D4": 1.85}, {"member": "fluoride, as HF", "note": "In [GeF(OH)₄]⁻.", "B3LYP-D4": 1.864}, {"member": "glycinate, as C₂H₅NO₂", "note": "In [Ge(C₂H₄NO₂)(OH)₄]⁻.", "B3LYP-D4": 2.033}, {"member": "glycolate, as C₂H₄O₃", "note": "In [Ge(C₂H₂O₃)(OH)₃]⁻.", "B3LYP-D4": 1.825}, {"member": "malonate, as C₃H₄O₄", "note": "In [Ge(C₃H₂O₄)(OH)₃(H₂O)]⁻.", "B3LYP-D4": 1.937}, {"member": "maltolate, as C₆H₆O₃", "note": "In [Ge(C₆H₅O₃)(OH)₄]⁻.", "B3LYP-D4": 1.993}, {"member": "oxalate, as C₂H₂O₄", "note": "In [Ge(C₂O₄)(OH)₃(H₂O)]⁻.", "B3LYP-D4": 1.96}, {"member": "peroxide, as H₂O₂", "note": "In [Ge(HO₂)(OH)₄]⁻.", "B3LYP-D4": 1.954}, {"member": "phenolate, as C₆H₆O", "note": "In [Ge(C₆H₅O)(OH)₄]⁻.", "B3LYP-D4": 1.945}, {"member": "phosphate, as H₃PO₄", "note": "In [Ge(HPO₄)(OH)₃]⁻.", "B3LYP-D4": 1.788}, {"member": "picolinate, as C₆H₅NO₂", "note": "In [Ge(C₆H₄NO₂)(OH)₄]⁻.", "B3LYP-D4": 2.043}, {"member": "salicylate, as C₇H₆O₃", "note": "In [Ge(C₇H₄O₃)(OH)₃]⁻.", "B3LYP-D4": 1.838}, {"member": "silicate, as H₄SiO₄", "note": "In [Ge(H₃SiO₄)(OH)₄]⁻.", "B3LYP-D4": 1.898}]}]}